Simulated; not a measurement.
{"formula": "In7SnBi5", "space_group": "Cm", "property": "plasma frequency and Fermi velocity", "method": {"name": "r²SCAN+rVV10", "program": "The DFT code and BoltzTraP2 26.3.1", "known_error": "In our tests on 28 metals, its plasma frequencies missed the measured ones by 13% in the median and were mostly too high, most of all in the magnets Fe and FeSn, at 1.7 and 2.6 times the measured."}, "notes": ["BoltzTraP2 interpolated the bands from 9781 irreducible k-points. The sums over the Fermi surface are at 300 K, without spin–orbit coupling. The plasma frequency is Drude's, unscreened. All electrons are taken to have one mean free path λ, which isn't calculated. Correlations that make electrons heavier are left out."], "caution": "The crystal's structure or ground state is in some doubt; see the notes after the results.", "structure": {"cell": {"a": 13.604, "b": 12.208, "c": 4.67, "beta": 96.76}, "sites": [["In", "2a", 0, 0, 0], ["In", "2a", 0.13, 0, 0.5405], ["In", "2a", 0.4145, 0, 0.8277], ["In", "4b", 0.1743, 0.2317, 0.7591], ["In", "4b", 0.2924, 0.1244, 0.2554], ["Sn", "2a", 0.7912, 0, 0.1758], ["Bi", "2a", 0.6176, 0, 0.5822], ["Bi", "4b", 0.0273, 0.2978, 0.2099], ["Bi", "4b", 0.3776, 0.3244, 0.6013]], "relaxed_in": "r²SCAN+rVV10", "starting_structure": "a calculated one from the Alexandria database"}, "values": {"plasma_frequency_eV": 3.94, "rms_fermi_velocity_1e5_m_per_s": 6.37, "resistivity_times_mean_free_path_1e-16_ohm_m2": 22.0, "lowest_plasma_frequency_eV": 3.26, "highest_plasma_frequency_eV": 4.62, "resistivity_times_mean_free_path_along_best_axis_1e-16_ohm_m2": 17.1, "resistivity_times_mean_free_path_along_worst_axis_1e-16_ohm_m2": 28.6}, "ground_state": {"method": "r²SCAN+rVV10", "program": "dft", "energy_above_hull_meV_per_atom": 91, "magnetic_order": "none"}, "notes_on_the_results": {"notes": ["The plasma frequency is 4.62 eV at 19° from a, 3.81 at 19° from the normal to the ab plane and 3.26 along b, with a root mean square of 3.94. On their own k-mesh, these sums have 0.43 states per eV and atom at the Fermi level.", "The resistivity times λ is 17.1 × 10⁻¹⁶ Ω m² at 3° from [10−1], 23.3 at 21° from the normal to the ab plane and 28.6 along b, with a harmonic mean of 22.0.", "The remaining notes are on the crystal's structure and ground state.", "The crystal's relaxation moved far from the starting structure."]}, "run_times": {"this_property": ["r²SCAN+rVV10 single point with band energies, 17 runs (13 atoms, 135 k-points): from 40 s (bands at 165 k-points) to 6.9 min (bands at 1,630 k-points) on 16 vCPUs, summing to 44 min.", "BoltzTraP2, band interpolation and Boltzmann transport, 4 runs (13 atoms): from 2 s (6 bands, 63 irreducible k-points) to 9 s (7 bands, 1,200 irreducible k-points) on 4 vCPUs (Intel Xeon), summing to 19 s.", "BoltzTraP2, band interpolation and Boltzmann transport, 2 runs (13 atoms, 7 bands): 42 s (3,554 irreducible k-points) and 5.4 min (9,781 irreducible k-points) on 32 vCPUs (AMD EPYC).", "Together these used 15 vCPU-hours."]}}